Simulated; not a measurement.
{"reaction": "[CrO₃(OH)]⁻ + H₂O₂ ⇌ [CrO₂(O₂)(OH)]⁻ + H₂O", "what": "Exchange of hydroxide, oxide or water for H₂O₂, to give Cr(VI) with 1 × peroxide, at a net charge of −1", "ligand": {"name": "peroxide", "as_a_neutral_molecule": "H₂O₂", "SMILES_without_its_movable_protons,_and_with_its_donors_numbered": "[O-:1][O-:2]"}, "about": "An equilibrium in water at 25 °C and infinite dilution, of the sort that decides what wet etches, cleans and polishes dissolve and keep in solution. A complex here has one central atom, and is given in its lowest form found, with whatever number of bound waters that has. Ions and ligands are crossed to fill series, so many of these species would really precipitate, polymerise or react further, or form too slowly to be seen, and none of that is considered.", "series": ["Exchange of hydroxide, oxide or water for H₂O₂, to give M(VI) with 1 × peroxide, at a net charge of −1", "Exchange of hydroxide, oxide or water for L, with a charge of 0, to give Cr(VI) with 1 × L, at a net charge of −1", "Exchange of hydroxide, oxide or water for H₂O₂, to give Cr(VI) with n × peroxide, at a net charge of −1", "Exchange of hydroxide, oxide or water for H₂O₂, to give Cr(VI) with 1 × peroxide, at a net charge of q"], "method": {"solvent": "There are two models of the water, both inside a continuum. The fuller one gives each solute 12 explicit outer waters, beyond any that are bound to its centre. The other has no outer waters. The continuum has no hydrogen bonds, and hydrates small or highly charged ions too weakly, so without outer waters a reaction that neutralises charge is often too favourable by many powers of ten.", "structures": "The learned potential OrbMol-v2, with a cheap continuum and corrections from DFT, searched the number of bound waters, the donors, the protons' places, the shape and the conformation. The lowest forms were then relaxed in B3LYP-D4 by PySCF, in C-PCM water with SMD's radii, with def2-SVP on H to F, def2-TZVP on heavier atoms (less the main groups' f functions), and diffuse functions on N, chalcogens and halogens. They were ranked by their free energy in ωB97M-V, the main method, less 8 kJ/mol for each bound water, which is our estimate of its gain from outer waters. The lowest was given outer waters, as were any close second and any likely form with one or two more bound waters, which may last only among outer ones. The lowest of those was then taken, by that method and the potential's vibrations, or by DFT's own where those were in doubt. It's used in every method. The model with no outer waters uses the form from which that cluster was begun, which needn't be its own lowest. Except under its clusters, a species is described below as it is with no outer waters.", "outer_waters": "The learned potential searched about 250 arrangements of the outer waters on that form, and B3LYP-D4 relaxed the whole of the likeliest cluster in which the solute keeps its protons and ligands. Its vibrations are from one-sided differences of DFT's forces, less the potential's estimate of their anharmonic error. A solute X has the chemical potential of X(H₂O)₁₂, less that of (H₂O)₁₂ at a twelfth of the liquid's concentration. One minimum so stands for the liquid's many arrangements. Bound waters may come off as it relaxes, which leaves more than 12 outer ones, and those further ones are subtracted at water's own chemical potential. The solute's conformation isn't searched again among the waters, so it may keep an inner hydrogen bond that they would really open. A free ligand, or an ion with only water's ligands, usually has the mean of two or three independent searches. Any CCSD(T) value with outer waters is ωB97M-V's, plus what CCSD(T) changes in the reaction without them, in which each proton is for this counted as H₃O⁺ less H₂O. There is none if a species has another form among the waters.", "free_energies": "All methods share the terms for nuclear motion: a rigid rotor with B3LYP-D4's unscaled harmonic vibrations, from differences of its forces, with Grimme's free-rotor entropy for modes under about 100 cm⁻¹. Small imaginary wavenumbers, which waters' nearly free turns often give, count as real. The terms include the spin's multiplicity and the symmetry number, which for a complex and its clusters is that of its donors on the nearest ideal polyhedron, halved if it's chiral and its ligand isn't. A linear complex has the whole molecule's, if that is larger. Other forms, conformers and orbital degeneracy aren't counted. Solutes are at 1 mol/L, and water is the pure liquid.", "stand_ins": "So it searched again, with a closed-shell element standing in for the centre, for the forms and outer waters of [CrO₃(OH)]⁻, and for the forms and outer waters of [CrO₂(O₂)(OH)]⁻. DFT relaxed both results with the real element, and the second was taken if it was clearly lower or a new form.", "energies": "Final energies are single points by PySCF, in the def2-TZVPD basis with density fitting, in SMD's continuum of water at 25 °C, with SMD18's radii for Br and I and at least 2 Å for each metal. Elements past Kr have def2's scalar-relativistic core potentials, and there is no other relativity, no spin–orbit coupling and no counterpoise correction. The second continuum is C-PCM, with 1.2 times the van der Waals radii (1.32 Å for H, and at least 2.4 Å for metals) and no surface tensions. The values in a vacuum are on the same structures. There most ions with two or more negative charges don't bind their last electrons, which only the basis holds in. CCSD(T) is a composite estimate of its basis limit in a vacuum, with ωB97M-V's solvation energy added: Hartree–Fock in quadruple zeta, MP2's correlation extrapolated from triple and quadruple zeta (both by PySCF), and Psi4's DLPNO-CCSD(T) less its local MP2 in triple zeta, with its normal cut-offs, but for a tight one on pairs and looser ones on triples. The bases are jun-cc-pV(n+d)Z for H, B to F and Al to Cl, cc-pwCVnZ for the d block, and aug-cc-pwCVnZ less its highest diffuse shell for the heavier p block, with core potentials from Cu on. The d block's outer cores and the heavier p block's d shells are correlated, and other cores are frozen. On 14 small reactions of ours, the local approximation was 0.014 eV (0.6% of their mean size) from canonical CCSD(T) on average, and at most 0.04 eV (3%), and bound every complex a little too weakly. The local approximation can err more for a metal's oxo ions than for other species. On seven such reactions it was within 0.04 eV of canonical CCSD(T) for four, and off by 1.0, 2.2 and 2.3 powers of ten for the rest, the last being for HMnO₄'s pKa with no outer waters, which it puts at −2.0 against the canonical −4.3 (about 50% off).", "water": "With outer waters, a water molecule's chemical potential is the step from (H₂O)₁₂ to (H₂O)₁₃, by the means of about 16 searches of each. Without them, it's that of one molecule in the continuum, at 55.34 mol/L.", "properties": "Charges, spins and Wiberg's bond orders are of ωB97M-V's orbitals in SMD, in intrinsic atomic orbitals that are built on the free atoms' Hartree–Fock orbitals. The frontier levels are that calculation's too, where the lowest empty one is often a diffuse state, and the dipole is about the centre of mass.", "tests": "Of 464 species that were searched again with twice the starts, 13 came out over 14 kJ/mol lower with outer waters, which is 2.5 powers of ten in a constant, and 13 as much higher. The largest fall was 25 kJ/mol. Of 925 searches of outer waters on ions that had several, 1 ended over 25 kJ/mol above their middle one, or the lower of two. Such a stray is left out, but wouldn't be noticed in a complex with a ligand, which nearly always has only one. In 189 reactions with no outer waters, ωB97M-V/def2-QZVPPD was 2.9 kJ/mol from the main method on average (4.2% of their free energies' mean size). In 189 reactions with no outer waters, ωB97M-V by Psi4 was 0.9 kJ/mol from the main method on average (1.3% of their free energies' mean size).", "runs": "The runs below include those on rival forms, whose warnings needn't apply to the forms that are used."}, "doubts": ["Some of these results are doubtful; see the notes after them."], "results": [{"model": "with 12 outer waters", "equation": "[CrO₃(OH)]⁻ + H₂O₂ ⇌ [CrO₂(O₂)(OH)]⁻ + H₂O", "known_error": "We found too few measured constants of this sort to check it. As a rough guide, this is the check of our binding constants. Against 553 binding constants that were measured, or follow from measured constants, ωB97M-V's values with 12 outer waters were 2.5 powers of ten off on average (50% of their mean size), with a mean error of +1.8.", "scatter": "Independent searches of one solute's outer waters scatter by about 6 kJ/mol, which here is a standard deviation of about 1.3 in the value.", "log₁₀ K of exchange": {"ωB97M-V": 2.3, "PBE0-D3(BJ)": 1.4, "r²SCAN-D4": 2.4, "CCSD(T)": 3.3}, "agreement": "The 4 methods agree in sign, and span 1.9, or 83% of ωB97M-V's value. They share the structures and the model of the water, whose errors aren't in that spread."}, {"model": "with no outer waters", "equation": "[CrO₃(OH)]⁻ + H₂O₂ ⇌ [CrO₂(O₂)(OH)]⁻ + H₂O", "known_error": "We found too few measured constants of this sort to check it. As a rough guide, this is the check of our binding constants. Against 553 binding constants that were measured, or follow from measured constants, ωB97M-V's values with no outer waters were 9.3 powers of ten off on average (185% of their mean size), with a mean error of +9.3.", "log₁₀ K of exchange": {"ωB97M-V": 1.8, "PBE0-D3(BJ)": 1.7, "r²SCAN-D4": 3.5, "LC-ωPBE-D3(BJ)": 2.0, "CCSD(T)": 2.9}, "agreement": "The 5 methods agree in sign, and span 1.8, or 100% of ωB97M-V's value. They share the structures and the model of the water, whose errors aren't in that spread.", "in_another_continuum": {"ωB97M-V in C-PCM": 2.9}}], "free_energy's_parts_kJ_per_mol": {"ωB97M-V energy in a vacuum": -43.1, "ωB97M-V SMD solvation": 25.6, "B3LYP-D4 nuclear motion, with spin and symmetry": 6.9, "total with no outer waters": -10.6, "ωB97M-V change to the model with outer waters": -2.3, "total with 12 outer waters": -12.8}, "species": [{"species": "[CrO₃(OH)]⁻", "spin": "singlet", "coordination_number": 4, "shape": "tetrahedral", "bonds_to_the_centre": [{"donor": "O", "B3LYP-D4_lengths_Å": [1.602, 1.605, 1.606], "ωB97M-V_bond_orders": [1.57, 1.55, 1.55]}, {"donor": "OH", "B3LYP-D4_lengths_Å": [1.797], "ωB97M-V_bond_orders": [0.69]}], "ωB97M-V_charges_e": {"Cr": 1.43, "OH": -0.44, "O, on average": -0.67}, "most_positive_proton": {"on": "O", "ωB97M-V_charge_e": 0.409, "B3LYP-D4_bond_length_Å": 0.973}, "ωB97M-V_levels_eV": {"highest filled": -10.378, "lowest empty": -0.309}, "ωB97M-V_dipole_D": 3.33, "ωB97M-V_SMD_solvation_energy_kJ_per_mol": -266.2, "CCSD_T1_diagnostic": 0.0373, "B3LYP-D4_zero_point_energy_kJ_per_mol": 59.5, "symmetry_number": 3, "searched": {"relaxations by the learned potential": 528, "constitutions ranked by DFT": 10, "forms that DFT began to relax": 8}, "its_clusters_with_outer_waters": [{"hydrogen_bonds_given_to_the_outer_waters": 1, "hydrogen_bonds_taken_from_them": 5, "ωB97M-V_charge_on_them_e": -0.12, "B3LYP-D4_bonds_to_the_centre_Å": {"O": [1.605, 1.609, 1.614], "OH": [1.759]}, "ωB97M-V_chemical_potential_less_that_with_no_outer_waters_kJ_per_mol": 19.0}, {"hydrogen_bonds_given_to_the_outer_waters": 1, "hydrogen_bonds_taken_from_them": 6, "ωB97M-V_charge_on_them_e": -0.14, "B3LYP-D4_bonds_to_the_centre_Å": {"O": [1.603, 1.604, 1.626], "OH": [1.753]}, "ωB97M-V_chemical_potential_less_that_with_no_outer_waters_kJ_per_mol": 18.9}, {"hydrogen_bonds_given_to_the_outer_waters": 1, "hydrogen_bonds_taken_from_them": 7, "ωB97M-V_charge_on_them_e": -0.16, "B3LYP-D4_bonds_to_the_centre_Å": {"O": [1.608, 1.614, 1.617], "OH": [1.74]}, "ωB97M-V_chemical_potential_less_that_with_no_outer_waters_kJ_per_mol": 16.0}]}, {"species": "H₂O₂", "spin": "singlet", "the_ligands'_movable_protons_are_on": {"O": 2}, "most_positive_proton": {"on": "O", "ωB97M-V_charge_e": 0.427, "B3LYP-D4_bond_length_Å": 0.975}, "ωB97M-V_most_negative_donor's_charge_e": -0.43, "ωB97M-V_levels_eV": {"highest filled": -11.226, "lowest empty": 1.436}, "ωB97M-V_dipole_D": 2.77, "ωB97M-V_SMD_solvation_energy_kJ_per_mol": -37.8, "CCSD_T1_diagnostic": 0.012, "B3LYP-D4_zero_point_energy_kJ_per_mol": 68.7, "symmetry_number": 2, "searched": {"relaxations by the learned potential": 88, "constitutions ranked by DFT": 1, "forms that DFT began to relax": 1}, "its_clusters_with_outer_waters": [{"hydrogen_bonds_given_to_the_outer_waters": 2, "hydrogen_bonds_taken_from_them": 3, "ωB97M-V_charge_on_them_e": 0.06, "ωB97M-V_chemical_potential_less_that_with_no_outer_waters_kJ_per_mol": 17.4}, {"hydrogen_bonds_given_to_the_outer_waters": 2, "hydrogen_bonds_taken_from_them": 3, "ωB97M-V_charge_on_them_e": 0.05, "ωB97M-V_chemical_potential_less_that_with_no_outer_waters_kJ_per_mol": 14.0}, {"hydrogen_bonds_given_to_the_outer_waters": 2, "hydrogen_bonds_taken_from_them": 3, "ωB97M-V_charge_on_them_e": 0.04, "ωB97M-V_chemical_potential_less_that_with_no_outer_waters_kJ_per_mol": 11.1}]}, {"species": "[CrO₂(O₂)(OH)]⁻", "spin": "singlet", "coordination_number": 5, "shape": "irregular, and nearest to trigonal bipyramidal", "bonds_to_the_centre": [{"donor": "O of O₂", "B3LYP-D4_lengths_Å": [1.824, 1.857], "ωB97M-V_bond_orders": [0.7, 0.61]}, {"donor": "O", "B3LYP-D4_lengths_Å": [1.586, 1.587], "ωB97M-V_bond_orders": [1.69, 1.69]}, {"donor": "OH", "B3LYP-D4_lengths_Å": [1.831], "ωB97M-V_bond_orders": [0.68]}], "ωB97M-V_charges_e": {"Cr": 1.42, "O₂": -0.84, "O, on average": -0.57, "OH": -0.44}, "most_positive_proton": {"on": "O", "ωB97M-V_charge_e": 0.4, "B3LYP-D4_bond_length_Å": 0.971}, "ωB97M-V_levels_eV": {"highest filled": -9.534, "lowest empty": -0.587}, "ωB97M-V_dipole_D": 1.77, "ωB97M-V_SMD_solvation_energy_kJ_per_mol": -247.6, "CCSD_T1_diagnostic": 0.0331, "B3LYP-D4_zero_point_energy_kJ_per_mol": 66.8, "symmetry_number": 1, "searched": {"relaxations by the learned potential": 264, "constitutions ranked by DFT": 18, "forms that DFT began to relax": 12}, "other_forms": [{"form": "[CrO₃(HO₂)]⁻", "spin": "singlet", "shape": "tetrahedral", "donors": {"O of HO₂": 1, "O": 3}, "the_ligands'_movable_protons_are_on": {"O": 1}, "free_energy_above_it_with_no_outer_waters_kJ_per_mol": {"ωB97M-V": 9.8, "PBE0-D3(BJ)": 7.6, "r²SCAN-D4": 11.5, "LC-ωPBE-D3(BJ)": 11.6}}], "B3LYP-D4_harmonic_wavenumbers_cm⁻¹": "102 165 284 295 311 315 360 506 595 610 860 973 995 1016 3779", "B3LYP-D4_atoms_Å": "Cr 0.000 0.000 0.000; O -0.311 1.770 -0.469; O -1.482 0.964 -0.448; O 0.038 -1.156 -1.087; O 1.760 0.480 0.159; O -0.317 -0.557 1.451; H 1.961 1.362 -0.193", "forms_compared_with_outer_waters": {"about": "Each is from its own search, and as DFT left it. Their free energies are by ωB97M-V and the learned potential's vibrations, and are unsure by about 10 kJ/mol. ", "forms": [{"form": "[CrO₂(O₂)(OH)]⁻", "spin": "singlet", "shape": "trigonal bipyramidal", "donors": {"O of O₂": 2, "O": 2, "OH": 1}, "free_energy_kJ_per_mol": 0}, {"form": "[CrO₃(HO₂)]⁻", "spin": "singlet", "shape": "tetrahedral", "donors": {"O of HO₂": 1, "O": 3}, "the_ligands'_movable_protons_are_on": {"O": 1}, "free_energy_kJ_per_mol": 4}]}, "its_clusters_with_outer_waters": [{"hydrogen_bonds_given_to_the_outer_waters": 1, "hydrogen_bonds_taken_from_them": 5, "ωB97M-V_charge_on_them_e": -0.13, "B3LYP-D4_bonds_to_the_centre_Å": {"O of O₂": [1.819, 1.859], "O": [1.588, 1.595], "OH": [1.809]}, "ωB97M-V_chemical_potential_less_that_with_no_outer_waters_kJ_per_mol": 20.8}], "the_first_cluster's_B3LYP-D4_atoms_Å": "Cr 0.000 0.000 0.000; O -0.993 1.370 -0.770; O -1.775 0.303 -0.254; O 0.246 -1.418 -0.672; O 1.467 0.904 -0.550; O 0.165 -0.043 1.586; H 1.338 1.888 -0.667; O -2.709 3.749 1.041; H -2.244 4.019 0.219; H -2.008 3.336 1.594; O 2.714 4.313 -2.844; H 3.677 4.294 -2.743; H 2.491 3.487 -3.351; O -0.202 -1.549 -3.549; H -0.147 -1.600 -2.576; H 0.727 -1.706 -3.843; O -0.709 2.620 2.653; H 0.120 3.106 2.448; H -0.517 1.708 2.371; O -1.316 4.497 -1.292; H -1.249 5.459 -1.377; H -0.396 4.192 -1.093; O 2.635 1.169 2.556; H 1.837 0.682 2.270; H 3.340 0.845 1.974; O 2.041 2.004 -4.114; H 1.097 1.774 -3.925; H 2.548 1.342 -3.595; O 1.791 3.699 1.944; H 2.250 4.379 2.460; H 2.223 2.839 2.176; O -0.555 1.207 -3.576; H -0.745 1.341 -2.624; H -0.452 0.228 -3.652; O 3.190 0.083 -2.420; H 4.085 0.173 -2.061; H 2.571 0.324 -1.680; O 1.187 3.557 -0.724; H 1.506 3.778 0.181; H 1.838 3.910 -1.380; O 2.464 -1.850 -4.207; H 2.794 -2.717 -3.926; H 2.797 -1.214 -3.529"}], "notes_on_the_results": {"doubts": ["[CrO₃(OH)]⁻: CCSD's T1 diagnostic is large, at 0.037, so CCSD(T) is less sure than usual.", "[CrO₂(O₂)(OH)]⁻: CCSD's T1 diagnostic is large, at 0.033, so CCSD(T) is less sure than usual."]}, "run_times": ["a search by a learned potential (OrbMol-v2, with a cheap continuum), with single points by B3LYP-D4 in C-PCM water in PySCF, 3 runs (3 to 9 atoms): 18 to 58 s each on 8 vCPUs (AMD EPYC, Intel Xeon).", "relaxation of the likeliest forms by B3LYP-D4 in C-PCM water, in PySCF, 7 runs (3 to 10 atoms): 17 to 237 s each on 4 vCPUs (AMD EPYC).", "a search by a learned potential (OrbMol-v2, with a cheap continuum), with single points and forces by B3LYP-D4 in C-PCM water in PySCF, 2 runs (9 to 10 atoms): 79 to 135 s each on 8 vCPUs (AMD EPYC, Intel Xeon).", "a search by a learned potential (OrbMol-v2, with a cheap continuum and a closed-shell stand-in for the centre), with single points by B3LYP-D4 in C-PCM water in PySCF (9 atoms): 41 s on 8 vCPUs (AMD EPYC).", "a search by a learned potential (OrbMol-v2, with a cheap continuum and a closed-shell stand-in for the centre), with single points and forces by B3LYP-D4 in C-PCM water in PySCF, 2 runs (9 to 10 atoms): 84 to 120 s each on 8 vCPUs (AMD EPYC).", "vibrations by B3LYP-D4 in C-PCM water, in PySCF, 5 runs (3 to 7 atoms): 5 to 109 s each on 4 vCPUs (AMD EPYC).", "def2-TZVPD single points in PySCF, in four functionals in SMD water, and in ωB97M-V also in C-PCM and a vacuum, 6 runs (3 to 7 atoms): 11 to 229 s each on 4 vCPUs (AMD EPYC).", "a search for forms with more bound waters by a learned potential (OrbMol-v2, with a cheap continuum), with single points by B3LYP-D4 in C-PCM water in PySCF (9 atoms): 21 s on 8 vCPUs (AMD EPYC).", "a search of outer waters by a learned potential (OrbMol-v2, with a cheap continuum), 8 runs (40 to 43 atoms): 407 to 723 s each on 32 vCPUs (AMD EPYC, Intel Xeon).", "relaxation with outer waters by B3LYP-D4 in C-PCM water, in PySCF, 13 runs (40 to 43 atoms): 251 to 2,244 s each on 16 vCPUs (AMD EPYC, Intel Xeon).", "a search of outer waters by a learned potential (OrbMol-v2, with a cheap continuum), with a closed-shell stand-in for the centre, 5 runs (42 to 43 atoms): 475 to 903 s each on 32 vCPUs (AMD EPYC, Intel Xeon).", "vibrations with outer waters by B3LYP-D4 in C-PCM water, in PySCF, 7 runs (40 to 43 atoms): 796 to 2,634 s each on 32 vCPUs (AMD EPYC, Intel Xeon).", "def2-TZVPD single points in PySCF, in three functionals in SMD water, 5 runs (42 to 43 atoms): 854 to 1,991 s each on 16 vCPUs (AMD EPYC, Intel Xeon).", "def2-TZVPD single points in PySCF, in three functionals in SMD water, 3 runs (40 atoms): 822 to 1,223 s each on 8 vCPUs (AMD EPYC)."]}